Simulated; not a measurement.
{"formula": "Am4Cm6O19", "space_group": "Cm", "property": "Bader charges", "method": {"name": "r²SCAN, with Bader's analysis of the density", "program": "our DFT code", "known_error": "In our tests on over 100 crystals, our DFT code's and VASP's mean charges of an element differed by 0.01 e in the median, and by about 0.3 e at most, in perchlorates, where our DFT code's match a calculation with all the electrons."}, "notes": ["Sites are numbered by element in the order of the structure's list, and are given only where an element's atoms differ by 0.05 e or more.", "A Bader charge is not an oxidation state: in a salt it's usually smaller, and in an alloy it also counts how the atoms share the space.", "Our own script averages the atoms' charges, and gives any maximum of the density on a bond between two like atoms of a non-metal or metalloid to those atoms.", "Electrons between the atoms, as in an electride, count as an atom's unless the density has a maximum there.", "The values leave out spin–orbit coupling.", "The remaining notes are on the crystal's structure and ground state.", "Nearly all the compounds of Am and Cm from which the hull is built are copies of like elements' compounds, so a missing competing phase is likelier than usual.", "A partly filled 5f shell has several states in r²SCAN, and a calculation can end in one that is up to 0.1 eV per atom above the lowest, with another gap and another ranking of the magnetic orders. In our tests against measurement, r²SCAN bound trivalent americium too weakly, by about 0.8 eV for each Am atom, and tetravalent by 0.4. So it can make americium divalent where it really isn't.", "The ground state's moments on americium are the spins alone, without the orbital moments that spin–orbit coupling brings. In trivalent americium, the usual kind, the orbital moment cancels the spin, so americium may really have no moment.", "r²SCAN can give a metal moments that are too large, or that the real one lacks, and can choose the wrong order."], "caution": "The crystal's structure or ground state is in some doubt; see the notes after the results.", "structure": {"cell": {"a": 6.643, "b": 19.153, "c": 6.646, "beta": 109.22}, "sites": [["Am", "4b", 0, 0.199, 0], ["Am", "4b", 0.0035, 0.2988, 0.502], ["Cm", "2a", 0.0268, 0, 0.0048], ["Cm", "2a", 0.4982, 0, 0.4779], ["Cm", "4b", -0.0015, 0.3918, 0.0052], ["Cm", "4b", 0.0028, 0.0987, 0.5003], ["O", "2a", 0.1334, 0, 0.3685], ["O", "2a", 0.4013, 0, 0.1013], ["O", "2a", 0.8611, 0, 0.643], ["O", "4b", 0.1284, 0.2969, 0.8688], ["O", "4b", 0.1187, 0.3934, 0.376], ["O", "4b", 0.1369, 0.1954, 0.3734], ["O", "4b", 0.1273, 0.1069, 0.8825], ["O", "4b", 0.3571, 0.406, 0.1055], ["O", "4b", 0.373, 0.2949, 0.6226], ["O", "4b", 0.379, 0.2082, 0.1307], ["O", "4b", 0.3994, 0.0924, 0.6493]], "relaxed_in": "r²SCAN", "starting_structure": "a guess, made by putting other elements into another crystal's structure, with its cell estimated from like compounds, by learned potentials and a fit to DFT's volumes"}, "values": {"mean_charges_e": {"Am": 2.39, "Cm": 2.24, "O": -1.21}, "charges_of_unlike_sites_e": {"O1": -1.25, "O2": -1.29, "O3": -1.28, "O4": -1.18, "O5": -1.19, "O6": -1.21, "O7": -1.2, "O8": -1.25, "O9": -1.15, "O10": -1.17, "O11": -1.24}, "mean_basin_volumes_Å3": {"Am": 15.0, "Cm": 16.1, "O": 12.8}}, "ground_state": {"method": "r²SCAN", "program": "our DFT code", "energy_above_hull_meV_per_atom": 18, "magnetic_order": "ferromagnetic"}, "notes_on_the_results": {"notes": ["The remaining notes are on the crystal's structure and ground state.", "r²SCAN puts the filled 5f levels of americium too high and the empty ones too low, which can close a gap, and then makes its magnetic order unreliable. Such salts are usually insulators, so the real crystal may well have a gap.", "Spin–orbit coupling takes the ground state's density of states at the Fermi level from 0.33 to 0.41 per eV per atom."]}, "run_times": {"this_property": ["Our DFT code, r²SCAN single point with Bader charges (29 atoms, 240 k-points, spin-polarised): 11 min on 16 vCPUs (Intel Xeon)."]}}